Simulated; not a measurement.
{"formula": "VNi12Zn3", "space_group": "P4/mmm", "property": "electric field gradients and quadrupole couplings", "method": {"name": "r²SCAN", "program": "our DFT code", "known_error": "In our tests on 74 crystals, none a known magnet or with a U, 83 quadrupole couplings lay typically 10% from the measured ones, but small ones can be far off, and in four salts with nearly degenerate d orbitals Fe's Mössbauer splittings were mostly 1.6 to 3 times too large."}, "notes": ["The gradients are for atoms at rest. Vzz is the tensor's principal value of largest size. A coupling is the size of eQVzz/h, for the isotope's tabulated quadrupole moment Q (Stone, IAEA, INDC(NDS)-0833, 2021). A site's number counts its element's sites in the structure's order.", "The gradients are those of the magnetic state, whose order, uneven filling of the orbitals or slight distortion can give a site a gradient or an asymmetry that the structure's symmetry forbids. Where it makes a site's atoms differ, the largest is given. An NQR line leaves out the hyperfine field of that order, which would split it.", "The remaining notes are on the crystal's structure and ground state.", "r²SCAN can give a metal moments that are too large, or that the real one lacks, and can choose the wrong order."], "caution": "Some of these results are doubtful; see the notes after them.", "values": {"sites": {"V": {"Vzz_1e21_V_per_m2": 0.37, "asymmetry": 0.0, "Vzz_axis": "along c", "isotope": "51V", "quadrupole_coupling_size_MHz": 0.462, "highest_NQR_line_MHz": 0.099}, "Ni1": {"Vzz_1e21_V_per_m2": -4.34, "asymmetry": 0.0, "isotope": "61Ni", "quadrupole_coupling_size_MHz": 17.0, "highest_NQR_line_MHz": 8.5}, "Ni2": {"Vzz_1e21_V_per_m2": -0.77, "asymmetry": 0.0, "isotope": "61Ni", "quadrupole_coupling_size_MHz": 3.01, "highest_NQR_line_MHz": 1.5}, "Ni3": {"Vzz_1e21_V_per_m2": 0.65, "asymmetry": 0.0, "isotope": "61Ni", "quadrupole_coupling_size_MHz": 2.53, "highest_NQR_line_MHz": 1.26}, "Ni4": {"Vzz_1e21_V_per_m2": -2.13, "asymmetry": 0.4, "isotope": "61Ni", "quadrupole_coupling_size_MHz": 8.35, "highest_NQR_line_MHz": 4.29}, "Ni5": {"Vzz_1e21_V_per_m2": 0.12, "asymmetry": 0.4, "isotope": "61Ni", "quadrupole_coupling_size_MHz": 0.482, "highest_NQR_line_MHz": 0.247}, "Zn1": {"Vzz_1e21_V_per_m2": -0.05, "asymmetry": 0.0, "isotope": "67Zn", "quadrupole_coupling_size_MHz": 0.143, "highest_NQR_line_MHz": 0.043}, "Zn2": {"Vzz_1e21_V_per_m2": 0.24, "asymmetry": 0.0, "isotope": "67Zn", "quadrupole_coupling_size_MHz": 0.706, "highest_NQR_line_MHz": 0.212}}}, "structure": {"cell": {"a": 3.528, "c": 14.087}, "sites": [["V", "1a", 0, 0, 0], ["Ni", "1c", 0.5, 0.5, 0], ["Ni", "1d", 0.5, 0.5, 0.5], ["Ni", "2h", 0.5, 0.5, 0.2485], ["Ni", "4i", 0, 0.5, 0.1217], ["Ni", "4i", 0, 0.5, 0.3741], ["Zn", "1b", 0, 0, 0.5], ["Zn", "2g", 0, 0, 0.2495]], "relaxed_in": "r²SCAN", "starting_structure": "a calculated one from the Alexandria database"}, "ground_state": {"method": "r²SCAN", "program": "our DFT code", "energy_above_hull_meV_per_atom": 11, "magnetic_order": "ferrimagnetic"}, "notes_on_the_results": {"notes": ["By Löwdin's projections, V's d orbitals hold 3.98 electrons, and dxy + dx²−y² − (dxz + dyz)/2 − dz² is +0.02, with z along the axis of Vzz. These counts move charge from anions to cations, so they compare only between sites with like neighbours, and to about 0.03 electron. A positive imbalance makes Vzz more positive, but uneven p orbitals, which aren't counted, often outweigh it.", "The gradient at Ni1, Ni2, Ni3, Ni4 and Ni5 is less sure than the known error says. In our repeats of gradients over 0.3 × 10²¹ V/m² that passed our other checks, our DFT code's and VASP's sizes differed by over a quarter at 17 of 48 sites of Ni and 12 of 44 of Ir, against 4% of all others.", "At Ni1, Ni2, Ni3, Ni4, Ni5, Zn1 and Zn2, a coarser mesh of k-points may change the gradient by up to a quarter, or by 0.04 × 10²¹ V/m² where it is small."]}, "run_times": {"this_property": ["Our DFT code, r²SCAN single point with electric field gradients, 2 runs (16 atoms, spin-polarised): 44 s (512 k-points) and 82 s (1,014 k-points) on 16 vCPUs.", "Our DFT code, r²SCAN single point (16 atoms, 1,176 k-points, spin-polarised): 1.7 min on 16 vCPUs (AMD EPYC).", "Together these used 61 vCPU-minutes."]}}